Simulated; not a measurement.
{"formula": "Sr7CaCo3Fe5O24", "space_group": "Cm", "property": "electric field gradients and quadrupole couplings", "method": {"name": "r²SCAN+U (U = 2.3 eV on Co and 2.5 eV on Fe)", "program": "dft", "known_error": "In our tests on 74 crystals, none a known magnet or with a U, 83 quadrupole couplings lay typically 10% from the measured ones, but small ones can be far off, and in four salts with nearly degenerate d orbitals Fe's Mössbauer splittings were mostly 1.6 to 3 times too large."}, "notes": ["The gradients are for atoms at rest. Vzz is the tensor's principal value of largest size. A coupling is the size of eQVzz/h, for the isotope's tabulated quadrupole moment Q (Stone, IAEA, INDC(NDS)-0833, 2021). A site's number counts its element's sites in the structure's order.", "The gradients are those of the magnetic state, whose order, uneven filling of the orbitals or slight distortion can give a site a gradient or an asymmetry that the structure's symmetry forbids. Where it makes a site's atoms differ, the largest is given. An NQR line leaves out the hyperfine field of that order, which would split it.", "The remaining notes are on the crystal's structure and ground state.", "r²SCAN+U can choose the wrong magnetic order, or give one to a crystal that really has none."], "caution": "The crystal's structure or ground state is in some doubt; see the notes after the results.", "structure": {"cell": {"a": 10.854, "b": 10.851, "c": 7.692, "beta": 89.98}, "sites": [["Sr", "2a", -0.0051, 0, -0.0001], ["Sr", "2a", -0.0053, 0, 0.4975], ["Sr", "2a", 0.5, 0, 0], ["Sr", "4b", 0.2479, 0.2522, 0.4976], ["Sr", "4b", 0.2475, 0.2526, 0], ["Ca", "2a", 0.5068, 0, 0.4968], ["Co", "2a", 0.2487, 0, 0.2493], ["Co", "4b", 0.4976, 0.2492, 0.2496], ["Fe", "2a", 0.2484, 0, 0.7472], ["Fe", "2a", 0.7471, 0, 0.2495], ["Fe", "2a", 0.7471, 0, 0.7484], ["Fe", "4b", 0.4975, 0.249, 0.748], ["O", "2a", 0.2471, 0, 0.0159], ["O", "2a", 0.2502, 0, 0.482], ["O", "2a", 0.746, 0, 0.5011], ["O", "2a", 0.7456, 0, -0.0031], ["O", "4b", 0.1242, 0.3797, 0.254], ["O", "4b", 0.1221, 0.3775, 0.745], ["O", "4b", 0.115, 0.1329, 0.2502], ["O", "4b", 0.125, 0.1232, 0.7469], ["O", "4b", 0.3712, 0.122, 0.7481], ["O", "4b", 0.3713, 0.3757, 0.749], ["O", "4b", 0.3809, 0.1313, 0.2495], ["O", "4b", 0.3687, 0.3779, 0.2484], ["O", "4b", 0.4987, 0.2493, -0.0116], ["O", "4b", 0.4968, 0.247, 0.5087]], "relaxed_in": "r²SCAN+U (U = 2.3 eV on Co and 2.5 eV on Fe)", "starting_structure": "a calculated one from the Materials Project"}, "values": {"sites": {"Sr1": {"Vzz_1e21_V_per_m2": 0.64, "asymmetry": 0.2, "isotope": "87Sr", "quadrupole_coupling_size_MHz": 4.75, "highest_NQR_line_MHz": 0.789}, "Sr2": {"Vzz_1e21_V_per_m2": -0.79, "asymmetry": 0.76, "isotope": "87Sr", "quadrupole_coupling_size_MHz": 5.8, "highest_NQR_line_MHz": 0.919}, "Sr3": {"Vzz_1e21_V_per_m2": 0.62, "asymmetry": 0.32, "isotope": "87Sr", "quadrupole_coupling_size_MHz": 4.55, "highest_NQR_line_MHz": 0.752}, "Sr4": {"Vzz_1e21_V_per_m2": 0.74, "asymmetry": 0.59, "isotope": "87Sr", "quadrupole_coupling_size_MHz": 5.49, "highest_NQR_line_MHz": 0.889}, "Sr5": {"Vzz_1e21_V_per_m2": -0.76, "asymmetry": 0.78, "isotope": "87Sr", "quadrupole_coupling_size_MHz": 5.6, "highest_NQR_line_MHz": 0.886}, "Ca": {"Vzz_1e21_V_per_m2": 0.34, "asymmetry": 0.03, "isotope": "43Ca", "quadrupole_coupling_size_MHz": 0.336, "highest_NQR_line_MHz": 0.072}, "Co1": {"Vzz_1e21_V_per_m2": 7.11, "asymmetry": 0.02, "Vzz_axis": "along c (towards a neighbouring O)", "isotope": "59Co", "quadrupole_coupling_size_MHz": 72.2, "highest_NQR_line_MHz": 15.5}, "Co2": {"Vzz_1e21_V_per_m2": 11.1, "asymmetry": 0.02, "Vzz_axis": "towards a neighbouring O", "isotope": "59Co", "quadrupole_coupling_size_MHz": 113, "highest_NQR_line_MHz": 24.1}, "Fe1": {"Vzz_1e21_V_per_m2": 4.84, "asymmetry": 0.0}, "Fe2": {"Vzz_1e21_V_per_m2": 3.09, "asymmetry": 0.02}, "Fe3": {"Vzz_1e21_V_per_m2": null}, "Fe4": {"Vzz_1e21_V_per_m2": -4.0, "asymmetry": 0.12}, "O1": {"Vzz_1e21_V_per_m2": 8.43, "asymmetry": 0.0, "isotope": "17O", "quadrupole_coupling_size_MHz": 5.22, "highest_NQR_line_MHz": 1.56}, "O2": {"Vzz_1e21_V_per_m2": 8.42, "asymmetry": 0.06, "isotope": "17O", "quadrupole_coupling_size_MHz": 5.21, "highest_NQR_line_MHz": 1.56}, "O3": {"Vzz_1e21_V_per_m2": 14.2, "asymmetry": 0.04, "isotope": "17O", "quadrupole_coupling_size_MHz": 8.77, "highest_NQR_line_MHz": 2.63}, "O4": {"Vzz_1e21_V_per_m2": 14.0, "asymmetry": 0.01, "isotope": "17O", "quadrupole_coupling_size_MHz": 8.69, "highest_NQR_line_MHz": 2.61}, "O5": {"Vzz_1e21_V_per_m2": 13.8, "asymmetry": 0.08, "isotope": "17O", "quadrupole_coupling_size_MHz": 8.53, "highest_NQR_line_MHz": 2.56}, "O6": {"Vzz_1e21_V_per_m2": 13.3, "asymmetry": 0.08, "isotope": "17O", "quadrupole_coupling_size_MHz": 8.26, "highest_NQR_line_MHz": 2.47}, "O7": {"Vzz_1e21_V_per_m2": 10.6, "asymmetry": 0.09, "isotope": "17O", "quadrupole_coupling_size_MHz": 6.59, "highest_NQR_line_MHz": 1.97}, "O8": {"Vzz_1e21_V_per_m2": 12.1, "asymmetry": 0.13, "isotope": "17O", "quadrupole_coupling_size_MHz": 7.47, "highest_NQR_line_MHz": 2.23}, "O9": {"Vzz_1e21_V_per_m2": 12.2, "asymmetry": 0.14, "isotope": "17O", "quadrupole_coupling_size_MHz": 7.53, "highest_NQR_line_MHz": 2.25}, "O10": {"Vzz_1e21_V_per_m2": 13.2, "asymmetry": 0.06, "isotope": "17O", "quadrupole_coupling_size_MHz": 8.19, "highest_NQR_line_MHz": 2.46}, "O11": {"Vzz_1e21_V_per_m2": 10.8, "asymmetry": 0.1, "isotope": "17O", "quadrupole_coupling_size_MHz": 6.66, "highest_NQR_line_MHz": 1.99}, "O12": {"Vzz_1e21_V_per_m2": 13.7, "asymmetry": 0.06, "isotope": "17O", "quadrupole_coupling_size_MHz": 8.47, "highest_NQR_line_MHz": 2.54}, "O13": {"Vzz_1e21_V_per_m2": 12.8, "asymmetry": 0.04, "isotope": "17O", "quadrupole_coupling_size_MHz": 7.91, "highest_NQR_line_MHz": 2.37}, "O14": {"Vzz_1e21_V_per_m2": 12.9, "asymmetry": 0.06, "isotope": "17O", "quadrupole_coupling_size_MHz": 7.99, "highest_NQR_line_MHz": 2.39}}}, "ground_state": {"method": "r²SCAN+U", "program": "dft", "energy_above_hull_meV_per_atom": 33, "magnetic_order": "ferromagnetic"}, "notes_on_the_results": {"notes": ["In 10²¹ V/m², Vzz comes out as +0.18 (asymmetry 0.65) at Fe3. That isn't given as a value, since it changes much with the k-points.", "By Löwdin's projections, Co1's d orbitals hold 6.93 electrons, and dxy + dx²−y² − (dxz + dyz)/2 − dz² is +0.60, with z along the axis of Vzz; Co2's d orbitals hold 6.92 electrons, and dxy + dx²−y² − (dxz + dyz)/2 − dz² is +0.63, with z along the axis of Vzz. These counts move charge from anions to cations, so they compare only between sites with like neighbours, and to about 0.03 electron. A positive imbalance makes Vzz more positive, but uneven p orbitals, which aren't counted, often outweigh it.", "At Sr1, Sr2, Sr3, Sr4, Sr5, Ca, Fe1, Fe2, Fe4, O1, O2, O3, O4, O5, O6, O7, O8, O9, O10, O11, O12, O13 and O14, a coarser mesh of k-points may change the gradient by up to a quarter, or by 0.04 × 10²¹ V/m² where it is small.", "The remaining notes are on the crystal's structure and ground state.", "The electrons with a U may settle in several states, and this is the lowest that a search found in this cell.", "The crystal comes out as a metal with its U, which suits insulators: a U favours moments, and an order of charges or orbitals that would open a gap can be missed."]}, "run_times": {"this_property": ["r²SCAN+U single point with electric field gradients, 2 runs (40 atoms, spin-polarised): 3.5 min (128 k-points) and 6.9 min (240 k-points) on 16 vCPUs (AMD EPYC).", "r²SCAN+U single point (40 atoms, 200 k-points, spin-polarised): 8.1 min on 16 vCPUs (AMD EPYC).", "Together these used 4.9 vCPU-hours."]}}